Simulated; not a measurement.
{"formula": "Sr4CaAl9", "space_group": "R-3m", "property": "plasma frequency and Fermi velocity", "method": {"name": "r²SCAN", "program": "The DFT code and BoltzTraP2 26.3.1", "known_error": "In our tests on 28 metals, its plasma frequencies missed the measured ones by 13% in the median and were mostly too high, most of all in the magnets Fe and FeSn, at 1.7 and 2.6 times the measured."}, "notes": ["BoltzTraP2 interpolated the bands from 1404 irreducible k-points. The sums over the Fermi surface are at 300 K, without spin–orbit coupling. The plasma frequency is Drude's, unscreened. All electrons are taken to have one mean free path λ, which isn't calculated. Correlations that make electrons heavier are left out."], "structure": {"cell": {"a": 5.819, "c": 35.568}, "sites": [["Sr", "6c", 0, 0, 0.1837], ["Sr", "6c", 0, 0, 0.2843], ["Ca", "3a", 0, 0, 0], ["Al", "3b", 0, 0, 0.5], ["Al", "6c", 0, 0, 0.3755], ["Al", "18h", 0.1635, 0.8365, 0.1006]], "relaxed_in": "r²SCAN", "starting_structure": "a calculated one, made by putting other elements into a structure from the Materials Project or the Crystallography Open Database and relaxing it with the learned potential PET-OMat"}, "values": {"plasma_frequency_eV": 3.21, "rms_fermi_velocity_1e5_m_per_s": 4.82, "resistivity_times_mean_free_path_1e-16_ohm_m2": 24.6, "lowest_plasma_frequency_eV": 1.64, "highest_plasma_frequency_eV": 3.76, "resistivity_times_mean_free_path_along_best_axis_1e-16_ohm_m2": 18.5, "resistivity_times_mean_free_path_along_worst_axis_1e-16_ohm_m2": 73.6}, "ground_state": {"method": "r²SCAN", "program": "dft", "energy_above_hull_meV_per_atom": 28, "magnetic_order": "none"}, "notes_on_the_results": {"notes": ["The plasma frequency is 3.76 eV in the ab plane and 1.64 along c, with a root mean square of 3.21. On their own k-mesh, these sums have 0.42 states per eV and atom at the Fermi level.", "The resistivity times λ is 18.5 × 10⁻¹⁶ Ω m² in the ab plane and 73.6 along c, with a harmonic mean of 24.6."]}, "run_times": {"this_property": ["r²SCAN single point with band energies, 9 runs (14 atoms, 196 k-points): from 6 s (bands at 80 k-points) to 44 s (bands at 1,404 k-points) on 16 vCPUs (AMD EPYC), summing to 2.5 min.", "BoltzTraP2, band interpolation and Boltzmann transport, 5 runs (14 atoms, 6 bands): from 3 s (35 irreducible k-points) to 10 s (1,404 irreducible k-points) on 4 vCPUs (AMD EPYC), summing to 24 s.", "Together these used 42 vCPU-minutes."]}}